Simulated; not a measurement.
{"formula": "Ba2CuCr2F14", "space_group": "C2/c", "property": "magnetic ground state among collinear orders", "method": {"name": "r²SCAN+U (U = 1 eV on Cr)", "program": "dft", "known_error": "On oxides and halides with a U in our tests, it told rightly whether a magnet has a net moment or is an antiferromagnet in 158 of 184, missed measured ordered moments by 0.3 μB on average, and gave an order to 10 of 11 that really have none. Its competing phases and elements may have used any of our builds. Put on one zero, their energies agreed within 0.13 meV per atom in nine of ten, but about one magnetic run in fifty ended in another state."}, "notes": ["The moments are spins alone, and a site's is that within a sphere whose radius is about 0.4 of its atom's shortest bond.", "A label such as F2 counts that element's sites, in the structure's order."], "caution": "Some of these results are doubtful; see the notes after them.", "values": {"magnetic_order": "ferrimagnetic", "kind_of_order_is_decided_in_this_method": false, "net_moment_μB_per_formula_unit": 3.0, "magnetisation_T": 0.13, "site_moments_μB": {"Cu": -0.88, "Cr": 1.69, "F2": -0.09, "F3": -0.03, "F5": -0.04}, "list_of_orders": [{"order": "the ground state's order (spins opposed in all of the Cr–Cu pairs at 3.60 Å, none of the Cr–Cr pairs at 5.09 Å, all of the Cr–Cu pairs at 5.51 Å and all at 6.38 Å)", "energy_meV_per_magnetic_atom": -21}, {"order": "spins opposed in all of the Cr–Cu pairs at 3.60 Å, all of the Cr–Cr pairs at 5.09 Å, all of the Cr–Cu pairs at 5.51 Å and none at 6.38 Å", "energy_meV_per_magnetic_atom": -21}, {"order": "spins opposed in all of the Cr–Cu pairs at 3.60 Å, all of the Cr–Cr pairs at 5.09 Å, none of the Cr–Cu pairs at 5.51 Å and none at 6.38 Å", "energy_meV_per_magnetic_atom": -21}, {"order": "parallel spins", "energy_meV_per_magnetic_atom": 0}]}, "structure": {"cell": {"a": 13.954, "b": 5.148, "c": 14.953, "beta": 91.46}, "sites": [["Ba", "8f", 0.1801, 0.4573, 0.1224], ["Cu", "4a", 0, 0, 0], ["Cr", "8f", 0.1218, 0.4919, 0.3769], ["F", "8f", 0.0034, 0.4476, 0.8383], ["F", "8f", 0.0667, 0.0498, 0.106], ["F", "8f", 0.0753, 0.3176, 0.4801], ["F", "8f", 0.1434, 0.2036, 0.3152], ["F", "8f", 0.1227, 0.2105, 0.9461], ["F", "8f", 0.1789, 0.3232, 0.7853], ["F", "8f", 0.2431, 0.45, 0.4303]], "relaxed_in": "r²SCAN+U (U = 1 eV on Cr)", "starting_structure": "a calculated one from the Materials Project"}, "ground_state": {"method": "r²SCAN+U", "program": "dft", "energy_above_hull_meV_per_atom": 41}, "notes_on_the_results": {"notes": ["By their coarse meshes of k-points, the list's energies can be several meV off.", "The crystal's relaxation moved far from the starting structure.", "The magnetic order is undecided, since the lowest states are too close to rank with confidence. One of them has opposed spins and no net moment, and the values are for another. Spins are opposed in all of the Cr–Cu pairs at 3.58 Å and in all at 3.64 Å.", "This is the lowest state found from 27 collinear starts. The list's distances and energies, per Cu or Cr atom, are from rougher runs with fewer k-points, on the structure relaxed from parallel spins. With the two compared states relaxed and with the full k-points, this state lies 28 meV per Cu or Cr atom below parallel spins. The list leaves out further states, from −21 up.", "The electrons with a U may settle in several states, and this is the lowest that a search found in this cell.", "The crystal has moments on Cu, which has no U, and in our tests on such compounds the gap in r²SCAN+U was typically a third of HSE06's."]}}